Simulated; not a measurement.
{"formula": "MgWB4", "space_group": "Immm", "property": "electric field gradients and quadrupole couplings", "method": {"name": "r²SCAN", "program": "dft", "known_error": "In our tests on 74 crystals, 83 quadrupole couplings of various elements lay typically 10% from the measured ones, and within 25% four times in five, though small ones can be far off."}, "notes": ["The gradients are for atoms at rest. Vzz is the tensor's principal value of largest size. A coupling is the size of eQVzz/h, for the isotope's tabulated quadrupole moment Q (Stone, IAEA, INDC(NDS)-0833, 2021).", "Spin–orbit coupling is left out, which can move the gradients at and beside W. In our tests it moved some heavy elements' by next to nothing, and Bi's in Bi₂Se₃ by over half.", "We haven't compared a gradient at W with measurement, so the known error doesn't cover it."], "caution": "Some of these results are doubtful; see the notes after them.", "structure": {"cell": {"a": 3.021, "b": 5.265, "c": 6.624}, "sites": [["Mg", "2a", 0, 0, 0], ["W", "2c", 0.5, 0.5, 0], ["B", "8l", 0, 0.3378, 0.253]], "relaxed_in": "r²SCAN", "starting_structure": "a calculated one from the Open Quantum Materials Database"}, "values": {"sites": {"Mg": {"Vzz_1e21_V_per_m2": 0.65, "asymmetry": 0.88, "isotope": "25Mg", "quadrupole_coupling_size_MHz": 3.15, "highest_NQR_line_MHz": 0.849}, "W": {"Vzz_1e21_V_per_m2": 6.35, "asymmetry": 0.87}, "B": {"Vzz_1e21_V_per_m2": 0.82, "asymmetry": 0.93, "Vzz_axis": "at 77° to its shortest bond (to B)", "isotope": "11B", "quadrupole_coupling_size_MHz": 0.808, "highest_NQR_line_MHz": 0.459}}}, "ground_state": {"method": "r²SCAN", "program": "dft", "energy_above_hull_meV_per_atom": 14, "magnetic_order": "none"}, "notes_on_the_results": {"notes": ["By Löwdin's projections, B's p orbital along the axis of Vzz holds 0.94 electrons, and the two across it 0.93 each on average. These counts move charge from anions to cations, so they compare only between sites with like neighbours, and to about 0.03 electron. In our tests an imbalance of under 0.2 electron followed the gradient poorly.", "At Mg and W, a coarser mesh of k-points may change the gradient by up to a quarter, or by 0.04 × 10²¹ V/m² where it is small.", "Where the asymmetry is near 1, Vzz's sign and axis say little."]}, "run_times": {"this_property": ["r²SCAN single point with electric field gradients (6 atoms, 7,776 k-points): 7 s on 16 vCPUs (AMD EPYC).", "r²SCAN single point with electric field gradients (6 atoms, 3,600 k-points): 13 s on 4 vCPUs (AMD EPYC).", "r²SCAN single point (6 atoms, 1,728 k-points): 12 s on 4 vCPUs (AMD EPYC).", "Together these used 3.5 vCPU-minutes."]}}